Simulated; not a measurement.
{"formula": "Li6Eu5Sn9", "space_group": "Cmcm", "property": "Bader charges", "method": {"name": "r²SCAN, with Bader's analysis of the density", "program": "our DFT code", "known_error": "In our tests on over 100 crystals, our DFT code's and VASP's mean charges of an element differed by 0.01 e in the median, and by about 0.3 e at most, in perchlorates, where our DFT code's match a calculation with all the electrons."}, "notes": ["Sites are numbered by element in the order of the structure's list, and are given only where an element's atoms differ by 0.05 e or more.", "A Bader charge is not an oxidation state: in a salt it's usually smaller, and in an alloy it also counts how the atoms share the space.", "Our own script averages the atoms' charges, and gives any maximum of the density on a bond between two like atoms of a non-metal or metalloid to those atoms.", "Electrons between the atoms, as in an electride, count as an atom's unless the density has a maximum there.", "The values leave out spin–orbit coupling.", "The remaining notes are on the crystal's structure and ground state.", "r²SCAN puts Eu's filled 4f levels too high, which narrows the gap of a compound of divalent Eu or closes it, and its volume can be 5% too small.", "r²SCAN can choose the wrong magnetic order in a metal."], "caution": "The crystal's structure or ground state is in some doubt; see the notes after the results.", "values": {"mean_charges_e": {"Li": 0.85, "Eu": 1.25, "Sn": -1.26}, "charges_of_unlike_sites_e": {"Eu1": 1.22, "Eu2": 1.3, "Eu3": 1.29, "Eu4": 1.22, "Sn1": -1.24, "Sn2": -1.19, "Sn3": -1.14, "Sn4": -1.36, "Sn5": -1.37}, "mean_basin_volumes_Å3": {"Li": 4.1, "Eu": 23.1, "Sn": 42.3}}, "structure": {"cell": {"a": 4.796, "b": 28.866, "c": 15.04}, "sites": [["Li", "8f", 0, 0.099, 0.153], ["Li", "8f", 0, 0.1615, 0.5246], ["Li", "8f", 0, 0.2645, 0.0541], ["Eu", "4c", 0, 0.2006, 0.25], ["Eu", "4c", 0, 0.3422, 0.25], ["Eu", "4c", 0, 0.4914, 0.25], ["Eu", "8f", 0, 0.4326, 0.0062], ["Sn", "4c", 0, 0.6108, 0.25], ["Sn", "8f", 0, 0.0077, 0.0948], ["Sn", "8f", 0, 0.0886, 0.6538], ["Sn", "8f", 0, 0.2329, 0.6524], ["Sn", "8f", 0, 0.3296, 0.593]], "relaxed_in": "r²SCAN", "starting_structure": "a measured one from the Crystallography Open Database"}, "ground_state": {"method": "r²SCAN", "program": "our DFT code", "energy_above_hull_meV_per_atom": 0, "magnetic_order": "ferrimagnetic", "kind_of_order_is_decided_in_this_method": false}, "notes_on_the_results": {"notes": ["The remaining notes are on the crystal's structure and ground state.", "The magnetic order is undecided, since the lowest states are too close to rank with confidence.", "Spin–orbit coupling takes the ground state's density of states at the Fermi level from 0.34 to 0.83 per eV per atom. So large a change may come from a sharp peak, and is then unreliable."]}, "run_times": {"this_property": ["Our DFT code, r²SCAN single point with Bader charges (40 atoms, 144 k-points, spin-polarised): 13 min on 16 vCPUs (Intel Xeon)."]}}